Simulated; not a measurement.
{"formula": "Ca2Bi", "space_group": "I4/mmm", "property": "band gap", "method": {"name": "HSE06, without phonons or spin–orbit coupling, but for the values that name the coupling", "program": "dft"}, "notes": ["HSE06's band edges were sought on its k-mesh, at points where the ground state's bands lie at or near their edges, and where its own levels pointed to a narrower gap. So a place that symmetry doesn't fix is usually taken from those bands, and is only rough.", "The change that spin–orbit coupling makes to the gap is from HSE06 made self-consistent with it.", "Coordinates of k are in the reciprocal axes of the conventional cell.", "The remaining notes are on the crystal's structure and ground state.", "The ground state's two gaps alone don't show whether spin–orbit coupling has inverted the bands."], "caution": "Some of these results are doubtful; see the notes after them.", "values": {"band_gap_eV": 0.46, "gap_type": "indirect", "valence_top_at": "near k = (0.33, 0.33, 1)", "conduction_bottom_at": "zone-boundary point k = (0.5, 0.5, 0.5)", "least_direct_gap_eV": 0.69, "least_direct_gap_at": "zone-boundary point k = (0.5, 0.5, 0.5)", "band_gap_with_spin_orbit_eV": 0.45, "least_direct_gap_with_spin_orbit_eV": 0.7}, "structure": {"cell": {"a": 4.813, "c": 16.887}, "sites": [["Ca", "4c", 0, 0.5, 0], ["Ca", "4e", 0, 0, 0.174], ["Bi", "4e", 0, 0, 0.3635]], "relaxed_in": "r²SCAN+rVV10", "starting_structure": "a calculated one from the Materials Project"}, "ground_state": {"method": "r²SCAN+rVV10", "program": "dft", "energy_above_hull_meV_per_atom": 0, "band_gap_eV": 0.13, "band_gap_with_spin_orbit_eV": 0.13, "magnetic_order": "none"}, "notes_on_the_results": {"notes": ["In so narrow a gap the coupling may have inverted the bands, which this calculation doesn't check."], "on_the_method": {"known_error": "In our tests on 27 semiconductors to which it gave under 1 eV, HSE06 missed the measured gap by 0.2 eV on average."}}, "run_times": {"this_property": ["HSE06 single point with band energies, 2 runs (6 atoms, 72 k-points): 32 s (bands at 3 k-points) and 33 s (bands at 2 k-points) on 16 vCPUs.", "HSE06+SOC single point with band energies, 2 runs (6 atoms, 72 k-points): 3.6 min (bands at 1 k-point) and 5.3 min (bands at 3 k-points) on 16 vCPUs (Intel Xeon).", "Together these used 2.7 vCPU-hours."]}}